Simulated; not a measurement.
{"formula": "Na4NiTeO6", "space_group": "P-1", "property": "lattice thermal conductivity", "of": {"temperature_K": 600}, "method": {"name": "the phonons' Boltzmann equation with three-phonon, four-phonon and isotope scattering but none by spins, and wave-like tunnelling between branches, on forces from r²SCAN+U", "program": "The DFT code, phono3py 4.13 and FourPhonon 1.3, with our own scripts for the force constants", "known_error": "In our test of r²SCAN near 300 K on 7 crystals with such strongly damped phonons, it was typically a factor of 1.4 from the measured value, and mostly too low. None of those was a metal or a magnet, or held hydrogen."}, "notes": ["The conductivity is a mean over directions, for the perfect lattice as it is at 0 K, whether or not that survives to this temperature.", "The force constants were fitted to the forces in 142 randomly displaced supercells, with Born charges found by perturbation theory with PBEsol+U, on the crystal as relaxed in that, with a U of 6.2 eV on Ni.", "The forces are those of the ferromagnetic state that was calculated, at 0 K. Heat that the spins carry is left out, and so is their scattering of phonons. That scattering would lower the lattice's part, above all where the spins are disordered. In our test at 300 K, MnF₂, MnO and MnTe, and NiO and Fe₂O₃ with a U, came out at 0.7 to 1.4 times their measured conductivities, but Cr₂O₃ at 3.4 times.", "The strongest bonds set the cubic forces' share, which says little of a loosely held atom.", "The carriers' medians are weighted by the heat that each mode carries, and that of the free path needn't be the product of the other two. These medians follow whichever modes still carry the heat, so more scattering can raise them.", "Branches are counted from the lowest at each wavevector.", "The phonons' mesh has 245 wavevectors, and a listed mode's share of the heat is that of all its equivalent wavevectors together. The modes nearest Γ also stand for the longer waves that the mesh misses, so their shares, and those of the lowest frequencies, depend on the mesh.", "Tunnelling between branches is in the conductivity, and is left out of the shares of the heat and of the medians.", "An element's sites are numbered in the order in which the structure lists them.", "The heat capacity and the diffusivity too are the vibrations' alone.", "Wavevectors q are in the reciprocal axes of the conventional cell.", "The values leave out spin–orbit coupling.", "The remaining notes are on the crystal's structure and ground state.", "In our tests on oxides of divalent Mn or Ni, the gap in r²SCAN with a U was mostly too narrow, by up to 1.8 eV.", "r²SCAN+U can choose the wrong magnetic order, or give one to a crystal that really has none."], "caution": "Some of these results are doubtful; see the notes after them.", "values": {"conductivity_W_per_m_K": 1.7, "conductivity_by_axis_W_per_m_K": {"a": 1.9, "b": 1.5, "c": 1.5}, "isotopically_pure_conductivity_W_per_m_K": 1.7, "conductivity_in_100_nm_grains_W_per_m_K": 1.5, "conductivity_by_axis_within_one_100_nm_grain_W_per_m_K": {"a": 1.8, "b": 1.4, "c": 1.4}, "frequency_below_which_heat_is_carried_in_100_nm_grains_cm-1": {"50%": 80, "90%": 272}, "percent_of_heat_by_the_lowest_three_branches_in_100_nm_grains": 55, "lattice_thermal_diffusivity_mm2_per_s": 0.49, "isochoric_heat_capacity_MJ_per_m3_K": 3.41, "heat_carriers": {"median_free_path_nm": 6.6, "median_speed_km_per_s": 3.2, "median_lifetime_ps": 2.1, "percent_of_heat_capacity_that_carries_half_the_heat": 0.6}, "frequency_below_which_heat_is_carried_cm-1": {"50%": 76, "90%": 245}, "percent_of_heat_by_frequency_cm-1": {"0 to 50": 27, "50 to 100": 41, "100 to 150": 13, "150 to 200": 5, "200 to 250": 4, "250 to 300": 2, "300 to 350": 1, "350 to 400": 1, "400 to 450": 1, "450 to 500": 1, "over 500": 5}, "percent_of_heat_by_branch": {"1": 7, "2": 30, "3": 22, "4": 14, "5": 3, "6": 3, "7 to 72": 22}, "modes_that_carry_the_most_heat": [{"branch": 2, "at": "q = (0, 0, 1/5)", "equivalent_wavevectors": 2, "frequency_cm-1": 28, "speed_km_per_s": 3.8, "lifetime_ps": 21, "percent_of_heat": 5.1}, {"branch": 3, "at": "q = (0, 1/7, 0)", "equivalent_wavevectors": 2, "frequency_cm-1": 53, "speed_km_per_s": 5.7, "lifetime_ps": 7.2, "percent_of_heat": 4.8}, {"branch": 2, "at": "q = (1/7, 0, 0)", "equivalent_wavevectors": 2, "frequency_cm-1": 34, "speed_km_per_s": 3.7, "lifetime_ps": 11, "percent_of_heat": 3.4}, {"branch": 3, "at": "q = (0, 0, 1/5)", "equivalent_wavevectors": 2, "frequency_cm-1": 43, "speed_km_per_s": 5.7, "lifetime_ps": 5.7, "percent_of_heat": 3.1}, {"branch": 4, "at": "q = (1/7, 0, −1/5)", "equivalent_wavevectors": 2, "frequency_cm-1": 71, "speed_km_per_s": 5.7, "lifetime_ps": 4.1, "percent_of_heat": 2.4}, {"branch": 2, "at": "q = (1/7, 1/7, 0)", "equivalent_wavevectors": 2, "frequency_cm-1": 46, "speed_km_per_s": 4.0, "lifetime_ps": 7.3, "percent_of_heat": 2.3}, {"branch": 2, "at": "q = (0, 1/7, 1/5)", "equivalent_wavevectors": 2, "frequency_cm-1": 38, "speed_km_per_s": 3.8, "lifetime_ps": 6.8, "percent_of_heat": 2.0}, {"branch": 4, "at": "q = (1/7, 0, 1/5)", "equivalent_wavevectors": 2, "frequency_cm-1": 74, "speed_km_per_s": 5.7, "lifetime_ps": 3.4, "percent_of_heat": 1.9}], "heat_capacity_weighted_anharmonic_linewidth_percent_of_frequency": 6.0, "cubic_forces_at_classical_thermal_displacements_percent_of_harmonic": 23, "four_phonon_percent_of_heat_carrying_phonons_scattering": 14, "tunnelling_percent_of_conductivity": 33}, "structure": {"cell": {"a": 5.4, "b": 5.638, "c": 9.531, "alpha": 73.18, "beta": 89.73, "gamma": 80.6}, "sites": [["Na", "1a", 0, 0, 0], ["Na", "1f", 0.5, 0, 0.5], ["Na", "2i", 0.0072, 0.9938, 0.6568], ["Na", "2i", 0.2479, 0.4964, 0.9198], ["Na", "2i", 0.4802, 0.9944, 0.8307], ["Ni", "2i", 0.2499, 0.4973, 0.5827], ["Te", "2i", 0.2519, 0.5064, 0.2559], ["O", "2i", 0.0826, 0.287, 0.7678], ["O", "2i", 0.1272, 0.3041, 0.4441], ["O", "2i", 0.152, 0.288, 0.156], ["O", "2i", 0.3546, 0.7255, 0.08], ["O", "2i", 0.3747, 0.699, 0.3786], ["O", "2i", 0.4129, 0.7003, 0.6995]], "relaxed_in": "r²SCAN+U (U = 2.4 eV on Ni)", "starting_structure": "a measured one from the Crystallography Open Database"}, "ground_state": {"method": "r²SCAN+U", "program": "dft", "energy_above_hull_meV_per_atom": 0, "magnetic_order": "ferromagnetic", "kind_of_order_is_decided_in_this_method": false}, "notes_on_the_results": {"notes": ["The conductivity would be 15% higher without four-phonon scattering, and unchanged in the relaxation-time approximation.", "Our own correction for the longest sound waves, which phono3py's mesh samples poorly, gives 10% of the conductivity.", "The grains' walls are taken to scatter every phonon. The conductivity in grains includes 0.56 W/(m K) of tunnelling, which was calculated again with the walls' scattering added to the modes' widths. The values by axis within one grain include tunnelling.", "Tunnelling isn't calculated again for the mean values without four-phonon scattering and with one isotope of each element, but is held at 0.56 W/(m K).", "By the fitted force constants, the lowest optical mode at Γ is 54 cm⁻¹, with 93% of its kinetic energy on Na (86% on Na1); and the lowest mode of the waves that double the cell, at q = (1/2, 0, 1/2), is 47 cm⁻¹, with 98% of its kinetic energy on Na (89% on Na1). A mode can be low because its atoms are heavy, so these shares needn't show which atom is held most loosely.", "At 600 K its phonons are strongly damped. Heat then also shifts their frequencies, which is left out, and can change the value by a third or more.", "A separate calculation of its harmonic spectrum, by frozen waves, found no imaginary mode at its own wavevectors.", "The remaining notes are on the crystal's structure and ground state.", "The magnetic order is undecided, since the lowest states are too close to rank with confidence.", "The gap depends on the order: in r²SCAN+U and on the same k-points, another state, with opposed spins and no net moment, has a gap that is 0.07 eV wider."]}, "run_times": {"this_property": ["Drawing of randomly displaced supercells: 4 s on 4 vCPUs (AMD EPYC).", "r²SCAN+U single point, 146 runs (spin-polarised): from 7 s (72 atoms, 3 k-points) to 85 s (120 atoms, 6 k-points) on 16 vCPUs, summing to 78 min.", "PBEsol+U single point, 2 runs (24 atoms, spin-polarised): 10 s (40 k-points) and 26 s (168 k-points) on 16 vCPUs (Intel Xeon).", "PBEsol+U relaxation (24 atoms, 40 k-points, spin-polarised, 6 steps): 38 s on 16 vCPUs (Intel Xeon).", "PBEsol+U single point with band energies, 2 runs (24 atoms, 168 k-points, spin-polarised): 32 s (bands at 156 k-points) and 37 s (bands at 22 k-points) on 16 vCPUs.", "PBEsol+U DFPT permittivity and Born charges with their ground state (24 atoms, 75 k-points, further k-points of its own for the field's response, spin-polarised): 3.1 min on 16 vCPUs (Intel Xeon).", "phono3py and FourPhonon, phonon Boltzmann transport with three-phonon scattering and randomly sampled four-phonon processes, after a fit of force constants to given forces (24 atoms, 245 three-phonon q-points): 20 min on 16 vCPUs (Intel Xeon).", "Together these used 28 vCPU-hours."]}}